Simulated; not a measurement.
{"formula": "Nb(S2)(P2S6)", "space_group": "Cmce", "property": "electric field gradients and quadrupole couplings", "method": {"name": "r²SCAN+rVV10", "program": "dft", "known_error": "In our tests on 74 crystals, 83 quadrupole couplings of various elements lay typically 10% from the measured ones, and within 25% four times in five, though small ones can be far off."}, "notes": ["The gradients are for atoms at rest. Vzz is the tensor's principal value of largest size. A coupling is the size of eQVzz/h, for the isotope's tabulated quadrupole moment Q (Stone, IAEA, INDC(NDS)-0833, 2021). A site's number counts its element's sites in the structure's order.", "The remaining notes are on the crystal's structure and ground state.", "A real form can lie above another if it is made at high pressure or temperature. DFT can also misrank two forms, as r²SCAN puts rutile above anatase, and hcp Co above bcc.", "The gap in r²SCAN+rVV10 is typically 20 to 30% too narrow, by our tests."], "values": {"sites": {"Nb": {"Vzz_1e21_V_per_m2": 4.26, "asymmetry": 0.62, "Vzz_axis": "at 64° to its shortest bond (to S)", "isotope": "93Nb", "quadrupole_coupling_size_MHz": 33.0, "highest_NQR_line_MHz": 5.32}, "P": {"Vzz_1e21_V_per_m2": -3.04, "asymmetry": 0.58}, "S1": {"Vzz_1e21_V_per_m2": 18.1, "asymmetry": 0.16, "isotope": "33S", "quadrupole_coupling_size_MHz": 30.3, "highest_NQR_line_MHz": 15.2}, "S2": {"Vzz_1e21_V_per_m2": 20.1, "asymmetry": 0.19, "isotope": "33S", "quadrupole_coupling_size_MHz": 33.7, "highest_NQR_line_MHz": 16.9}, "S3": {"Vzz_1e21_V_per_m2": 16.8, "asymmetry": 0.59, "isotope": "33S", "quadrupole_coupling_size_MHz": 28.2, "highest_NQR_line_MHz": 14.9}, "S4": {"Vzz_1e21_V_per_m2": 17.4, "asymmetry": 0.42, "isotope": "33S", "quadrupole_coupling_size_MHz": 29.2, "highest_NQR_line_MHz": 15.0}, "S5": {"Vzz_1e21_V_per_m2": -20.1, "asymmetry": 0.72, "isotope": "33S", "quadrupole_coupling_size_MHz": 33.8, "highest_NQR_line_MHz": 18.3}}}, "structure": {"cell": {"a": 20.206, "b": 11.619, "c": 9.576}, "sites": [["Nb", "8d", 0.0705, 0, 0], ["P", "16g", 0.1889, 0.1862, 0.0162], ["S", "8f", 0, 0.014, 0.7845], ["S", "8f", 0, 0.143, 0.1253], ["S", "16g", 0.113, 0.1896, 0.8822], ["S", "16g", 0.1668, 0.0754, 0.1673], ["S", "16g", 0.2178, 0.1476, 0.5778]], "relaxed_in": "r²SCAN+rVV10", "starting_structure": "a measured one from the Crystallography Open Database"}, "ground_state": {"method": "r²SCAN+rVV10", "program": "dft", "energy_above_hull_meV_per_atom": 10, "magnetic_order": "none"}, "notes_on_the_results": {"notes": ["By Löwdin's projections, Nb's d orbitals hold 4.01 electrons, and dxy + dx²−y² − (dxz + dyz)/2 − dz² is +0.32, with z along the axis of Vzz. These counts move charge from anions to cations, so they compare only between sites with like neighbours, and to about 0.03 electron. A positive imbalance makes Vzz more positive, but uneven p orbitals, which aren't counted, often outweigh it.", "The remaining notes are on the crystal's structure and ground state.", "The crystal lies 10 meV per atom above another structure of this formula, a measured one (COD 1536801) in space group P-4n2."]}, "run_times": {"this_property": ["r²SCAN+rVV10 single point with electric field gradients (44 atoms, 32 k-points): 29 s on 16 vCPUs (AMD EPYC).", "r²SCAN+rVV10 single point (44 atoms, 32 k-points): 38 s on 16 vCPUs (AMD EPYC).", "Together these used 18 vCPU-minutes."]}}